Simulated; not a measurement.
{"formula": "C5H12N8O8", "space_group": "I-4", "property": "band gap", "method": {"name": "HSE06, without phonons or spin–orbit coupling, but for the values that name the coupling", "program": "dft", "known_error": "In our tests on crystals of molecules or rare-gas atoms, HSE06's gap was 2 to 4.6 eV narrower than our G₀W₀'s and 3.8 narrower than one measured band gap, though 0.3 above one edge of absorption."}, "notes": ["HSE06's band edges were sought on its k-mesh, at points where the ground state's bands lie at or near their edges, and where its own levels pointed to a narrower gap. So a place that symmetry doesn't fix is usually taken from those bands, and is only rough.", "Coordinates of k are in the reciprocal axes of the conventional cell."], "values": {"band_gap_eV": 5.14, "gap_type": "indirect", "valence_top_at": "zone-boundary point k = (0.5, 0.5, 0.5)", "conduction_bottom_at": "near k = (0, 0, 0.52)", "least_direct_gap_eV": 5.32, "least_direct_gap_at": "near k = (0.22, 0.22, 0.47)", "band_gap_with_spin_orbit_eV": 5.14}, "structure": {"cell": {"a": 9.562, "c": 5.993}, "sites": [["C", "2a", 0, 0, 0], ["C", "8g", 0.0188, 0.1265, 0.1557], ["H", "8g", 0.0486, 0.6829, 0.9879], ["H", "8g", 0.0728, 0.8646, 0.2635], ["H", "8g", 0.1099, 0.1118, 0.2628], ["O", "8g", 0.0593, 0.6581, 0.5638], ["O", "8g", 0.2352, 0.2461, 0.5556], ["N", "8g", 0.0337, 0.2599, 0.0438], ["N", "8g", 0.1573, 0.3206, 0.0101]], "relaxed_in": "r²SCAN+rVV10", "starting_structure": "a measured one from the Crystallography Open Database"}, "ground_state": {"method": "r²SCAN+rVV10", "program": "dft", "energy_above_hull_meV_per_atom": 570, "band_gap_eV": 4.0, "magnetic_order": "none"}, "notes_on_the_results": {"notes": ["Spin–orbit coupling doesn't change the gap in r²SCAN on this structure, and so is taken not to change HSE06's.", "The remaining notes are on the crystal's structure and ground state.", "Its volume ends 7% smaller than in the measured structure from which it began. The calculation leaves out thermal and zero-point expansion."]}, "run_times": {"this_property": ["HSE06 single point with band energies (33 atoms, 24 k-points, bands at 3 k-points): 24 s on 16 vCPUs (AMD EPYC).", "r²SCAN single point (33 atoms, 32 k-points): 9 s on 4 vCPUs (Intel Xeon).", "r²SCAN single point (33 atoms, 160 k-points): 9 s on 16 vCPUs (AMD EPYC).", "r²SCAN single point with band energies, 2 runs (33 atoms, 32 k-points): 6 s (bands at 25 k-points) and 7 s (bands at 46 k-points) on 16 vCPUs (AMD EPYC).", "r²SCAN single point with band energies (33 atoms, 32 k-points, bands at 15 k-points): 15 s on 4 vCPUs (Intel Xeon).", "r²SCAN+SOC single point with band energies (33 atoms, 32 k-points, with a search for the band edges over many further k-points): 24 s on 16 vCPUs (AMD EPYC).", "Together these used 20 vCPU-minutes.", "Of these, the runs added for a study of the band edges with spin–orbit coupling (methods run: r²SCAN, r²SCAN+SOC) used 14 vCPU-minutes.", "A calculation may also rest on runs that weren't added for it."]}}